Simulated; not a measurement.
{"formula": "Ba2PdPt3Bi4", "space_group": "P-4m2", "property": "relaxed structure and formation energy", "method": {"name": "r²SCAN+rVV10", "program": "dft"}, "notes": ["A learned potential took the relaxation's first steps, and DFT finished it. No distortion of lower symmetry was looked for, except any that an order of spins or orbitals brings, so the crystal may be unstable against one.", "The values with spin–orbit coupling rest on a further run, with no atom moved. All the others leave it out. In our tests on four compounds of Pb, formation energies lay 0.12 eV per atom below measured enthalpies on average without the coupling, and 0.03 below with it.", "The hull is built from a list of measured and predicted phases of these elements, in the same method. Most of those were relaxed by a learned potential and then loosely by DFT, which in a few left the potential's cell as it was.", "In our tests the cohesive energies of 22 transition metals missed by 0.4 eV per atom on average, and a compound carries its elements' errors in proportion.", "Without spin–orbit coupling, which lowers free atoms of Tl, Pb, Bi and Po, the cohesive energy is too high.", "The states at the Fermi level are averaged over about 0.1 eV.", "A label such as Pt1 counts that element's sites, in the structure's order.", "The formation energy is relative to bcc Ba, fcc Pd (ferromagnetic in r²SCAN+rVV10, unlike the real metal; the moments lower that metal by about 10 meV per Pd atom), fcc Pt and rhombohedral Bi.", "Our list of phases has no other structure of this formula, so none was compared."], "structure": {"cell": {"a": 4.911, "c": 10.79}, "sites": [["Ba", "2g", 0, 0.5, 0.2406], ["Pd", "1a", 0, 0, 0], ["Pt", "1b", 0.5, 0.5, 0], ["Pt", "2g", 0, 0.5, 0.6234], ["Bi", "1c", 0.5, 0.5, 0.5], ["Bi", "1d", 0, 0, 0.5], ["Bi", "2g", 0, 0.5, 0.878]], "relaxed_in": "r²SCAN+rVV10", "before_relaxation": {"source": "a calculated one from the Alexandria database", "space_group": "P-4m2", "cell": {"a": 4.977, "c": 10.995}, "sites": [["Ba", "2g", 0, 0.5, 0.2383], ["Pd", "1a", 0, 0, 0], ["Pt", "1b", 0.5, 0.5, 0], ["Pt", "2g", 0, 0.5, 0.6239], ["Bi", "1c", 0.5, 0.5, 0.5], ["Bi", "1d", 0, 0, 0.5], ["Bi", "2g", 0, 0.5, 0.8775]]}}, "values": {"formation_energy_eV_per_atom": -0.692, "energy_above_hull_meV_per_atom": 9, "cohesive_energy_eV_per_atom": 4.44, "band_gap_eV": 0.0, "states_at_fermi_level_per_eV_per_atom": 0.54, "unenhanced_sommerfeld_coefficient_mJ_per_K2_per_mol_of_atoms": 1.26, "density_g_per_cm3": 11.5, "volume_Å3_per_atom": 26.03, "magnetic_order": "none", "formation_energy_with_spin_orbit_eV_per_atom": -0.618, "band_gap_with_spin_orbit_eV": 0.0, "states_at_fermi_level_with_spin_orbit_per_eV_per_atom": 0.54, "dimensions_of_bonding": 3, "is_polar": false, "nearest_neighbours_Å": {"Pt–Bi": 2.75, "Pd–Bi": 2.79, "Ba–Pd": 3.57}, "neighbours": {"Ba": "2 Pd at 3.57 Å, 6 Pt (2 at 3.57 and 4 at 3.77 Å) and 9 Bi (4 at 3.70, 4 at 3.72 and 1 at 3.91 Å)", "Pd": "4 Bi at 2.79 Å, 4 Pt at 3.47 Å and 4 Ba at 3.57 Å", "Pt1": "4 Bi at 2.79 Å, 4 Pd at 3.47 Å and 4 Ba at 3.57 Å", "Pt2": "5 Bi (1 at 2.75 and 4 at 2.79 Å) and 4 Ba at 3.77 Å", "Bi1 and Bi2": "4 Pt at 2.79 Å, 4 Bi at 3.47 Å and 4 Ba at 3.72 Å", "Bi3": "3 Pt (1 at 2.75 and 2 at 2.79 Å), 2 Pd at 2.79 Å and 5 Ba (4 at 3.70 and 1 at 3.91 Å)"}, "lowest_mixture_of_other_formulas": [{"formula": "BaPt2Bi2", "space_group": "P2_1/m", "share_of_atoms": 0.5, "formation_energy_eV_per_atom": -0.691, "structure_is_by_analogy": true}, {"formula": "BaPdPtBi2", "space_group": "P2_1/m", "share_of_atoms": 0.5, "formation_energy_eV_per_atom": -0.711, "structure_is_from": "OQMD"}], "energy_above_that_mixture_meV_per_atom": 9}, "notes_on_the_results": {"notes": ["The relaxed crystal is itself among the listed phases, one from Alexandria.", "No lower state came from starting with parallel or opposed spins."], "on_the_method": {"known_error": "On compounds with a large volume per atom in our tests, it missed measured formation enthalpies by 0.06 eV per atom and volumes by 1.7% on average. Its competing phases and elements may have used any of our builds. Put on one zero, their energies agreed within 0.13 meV per atom in nine of ten, but about one magnetic run in fifty ended in another state."}}, "run_times": {"relaxation_and_ground_state": ["The learned potential PET-MAD, first guess at the structure, which DFT may not use (10 atoms): 20 s on 4 vCPUs (AMD EPYC).", "r²SCAN+rVV10 single point, 7 runs (10 atoms): from 12 s (75 k-points, spin-polarised) to 30 s (128 k-points, spin-polarised, light settings) on 4 vCPUs (AMD EPYC), summing to 2.8 min.", "r²SCAN+rVV10 single point, 4 runs (spin-polarised, light settings): from 10 s (10 atoms, 128 k-points) to 23 s (20 atoms, 64 k-points) on 16 vCPUs (AMD EPYC), summing to 76 s.", "r²SCAN+rVV10 relaxation (10 atoms, 144 k-points, 5 steps): 13 s on 16 vCPUs (AMD EPYC).", "r²SCAN+rVV10 single point with band energies (10 atoms, 192 k-points, bands at 104 k-points): 19 s on 16 vCPUs (AMD EPYC).", "r²SCAN+rVV10 single point with density of states (10 atoms, 72 k-points, 576-point k-mesh for the density of states): 15 s on 16 vCPUs (AMD EPYC).", "r²SCAN+rVV10+SOC single point with density of states (10 atoms, 72 k-points, 576-point k-mesh for the density of states): 42 s on 16 vCPUs (AMD EPYC).", "Together these used 56 vCPU-minutes."]}}